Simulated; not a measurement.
{"material": "AlN with Mg on 16.7% of the cation sites and Si on 16.7% of the cation sites, as a (0001) film at -2% biaxial strain", "series": ["AlN with 8 Mg on cation sites and 8 X on cation sites, in a cell of 48 formula units, as a film at -2% strain: the element X changes", "AlN with n Mg on cation sites and n Si on cation sites, in a cell of 48 formula units, as a film at -2% strain: the number n changes", "AlN with 8 Mg on cation sites and 8 Si on cation sites, in a cell of 48 formula units, as a film: the strain changes", "AlN with 8 X on cation sites and 8 Si on cation sites, in a cell of 48 formula units, as a film at -2% strain: the element X changes"], "method": "Plane-wave PAW DFT in our DFT code, with static nuclei, in a neutral periodic cell of 48 formula units, Al32Mg8Si8N48. Structures were searched with the learned potential PET-MAD, which also proposed the steps, and relaxed on r²SCAN+rVV10's forces at the k-point (¼, ¼, ¼). Values in r²SCAN, PBEsol and LDA are each relaxed again in that functional, on its own lattice, and HSE06's are single points on the r²SCAN+rVV10 structures. Energies, gaps and charges are taken on four k-points that include Γ, after a search for lower electronic states, which also tries spin in the main method, and in the others if the gap is narrow. A gap is between the last filled and the first empty level there, a defect's included. The smooth cutoff is centred at 570 eV, or 510 eV in HSE06. The film is a bulk cell with no surfaces, whose plane is held at this strain from the same composition's stress-free wurtzite phase (positive is tensile). Its height is free. The cations are in one fixed quasi-random arrangement. Coordinations are Hoppe's effective ones, with their weighted bond lengths. The dopants' and vacancies' sites aren't searched again in the reversed state, so it can differ in energy. Uniform reversal is a climbing elastic band on which the columns of atoms along c are held in step. The atoms are otherwise free. A barrier is its top over the starting state. That top wasn't tested for a second unstable direction, so a lower way may lie beside it. The polarisation is half the charge that a reversal moves along c, by Berry phases. Those phases, and the images' and the reversed state's energies, are at (¼, ¼, ¼). The steepest slope is the field along c at which the band's own path would run downhill throughout. Nothing is relaxed in a field, so it only estimates the intrinsic coercive field. Real films switch by nuclei and moving walls, at lower fields. The free path holds no atoms, and its barrier depends on the cell's size. It was searched with PET-MAD, on which its way between the saddles rests. The other methods have only the saddle that is highest in the main one.", "known_errors": ["The checks against measurements give mean differences, for r²SCAN+rVV10 unless another method is named. Our marks were set beforehand. A value's is in brackets, and changes between compositions or stresses have to be within 50% of their size, with 80% going the right way.", "The polarisation, against the remanent one of AlScN, AlBN, AlYN, AlGdN, GaScN and ZnMgO films: 7% off on 15 values (mark 10%); the changes are 37% off; 6 of 6 go the right way. This met our marks.", "The steepest slope of a uniform reversal's energy against its polarisation, in stress-free cells, against alloy films' coercive fields: 4.0 times as large on 9 values (mark 50%). This missed our marks. In clamped AlScN it's 6 times. Films switch by nuclei and moving walls.", "That slope's relative changes, against those of coercive fields: the changes are 39% off; 12 of 14 go the right way. This met our marks.", "Barriers have no measured values. Other dopants weren't checked, nor the effects of vacancies.", "VASP's r²SCAN+rVV10 differs by 1% on 6 barriers (of 228 meV per formula unit on average).", "In undoped crystals, on 24 barriers (of 409 meV per formula unit on average), the differences from the RPA are 3% for r²SCAN+rVV10, 4% for r²SCAN, 8% for PBEsol, 4% for LDA and 2% for HSE06.", "The free path is searched twice, the second time harder, and the lower sound one is kept. ", "Our DFT code warns that the Berry phases' mesh is coarse, but 2×2×4 k-points changed 7 polarisations by 0.2% at most.", "Another quasi-random arrangement of the dopants changed 12 uniform barriers by 4% on average, and 19 meV per formula unit at most."], "starting_state": {"r²SCAN+rVV10": {"a_A": 3.054, "c_A": 5.041, "c_over_a": 1.651, "mean_u": 0.3763, "least_and_most_buckling_of_a_column_A": [0.48, 0.73], "volume_per_cation_site_A3": 20.36, "by_element": {"Al": {"coordination": 3.9, "bond_A": 1.866, "bader_charge_e": 2.5}, "Mg": {"coordination": 3.9, "bond_A": 2.004, "bader_charge_e": 1.69}, "Si": {"coordination": 3.9, "bond_A": 1.756, "bader_charge_e": 3.16}, "N": {"coordination": 3.7, "bond_A": 1.853, "bader_charge_e": -2.48}}, "mean_stress_in_the_plane_GPa": -9.7}, "gap_eV": {"r²SCAN+rVV10": 3.61, "HSE06": 4.42}}, "uniform_reversal": {"by the layered hexagonal structure": {"motion": "Each buckled layer flattens, and buckles the other way.", "barrier_meV_per_formula_unit": {"r²SCAN+rVV10": 576.9, "r²SCAN": 575.5, "PBEsol": 541.0, "LDA": 554.6, "HSE06": 574.3}, "polarisation_uC_per_cm2": {"r²SCAN+rVV10": 144.2, "r²SCAN": 143.7, "PBEsol": 143.3, "LDA": 145.8}, "steepest_slope_as_a_field_there_and_back_MV_per_cm": {"r²SCAN+rVV10": [46.9, 48.1], "r²SCAN": [47.2, 48.6], "PBEsol": [43.6, 44.1], "LDA": [45.4, 45.4]}, "reversed_state's_energy_meV_per_formula_unit": {"r²SCAN+rVV10": 0.7, "r²SCAN": 0.8, "PBEsol": 0.6, "LDA": 0.5}, "r²SCAN+rVV10": {"anions'_mean_travel_against_the_cations_A": 1.246, "effective_charge_of_an_anion_over_that_travel_e": -2.94, "images": {"charge_switched_uC_per_cm2": [0.0, 6.2, 19.2, 41.9, 72.3, 107.6, 145.6, 183.8, 219.6, 249.9, 271.3, 282.9, 288.3], "energy_meV_per_formula_unit": [0.0, 24.2, 99.2, 232.6, 397.1, 528.6, 577.0, 526.7, 386.5, 215.1, 87.5, 21.1, 0.7], "largest_force_left_eV_per_A": 0.02}}, "top": {"r²SCAN+rVV10": {"a_A": 3.054, "c_A": 4.695, "c_over_a": 1.538, "mean_u": 0.5011, "least_and_most_buckling_of_a_column_A": [-0.02, 0.01], "volume_per_cation_site_A3": 18.96, "by_element": {"Al": {"coordination": 3.3, "bond_A": 1.786, "bader_charge_e": 2.52}, "Mg": {"coordination": 3.6, "bond_A": 1.924, "bader_charge_e": 1.7}, "Si": {"coordination": 3.3, "bond_A": 1.684, "bader_charge_e": 3.18}, "N": {"coordination": 3.3, "bond_A": 1.777, "bader_charge_e": -2.49}}, "mean_stress_in_the_plane_GPa": -39.8}, "gap_eV": {"r²SCAN+rVV10": 3.58, "HSE06": 4.31}}}}, "lowest_free_path_found": {"search": "PET-MAD relaxed 10 paths, towards 1 reversed state. The one that was kept, by its r²SCAN+rVV10 top, began as the route by the layered hexagonal structure, taken by single columns. It has 23 high summits in PET-MAD, of which r²SCAN+rVV10 refined 1.", "barrier_meV_per_formula_unit": {"r²SCAN+rVV10": 89.1, "r²SCAN": 85.6, "PBEsol": 87.5, "LDA": 90.8, "HSE06": 87.3}, "r²SCAN+rVV10": {"barrier_eV_per_cell": 4.28, "barrier_over_the_lowest_uniform_one": 0.15, "columns_at_the_top": {"under a fifth of the way": 11, "on their way": 1, "over four fifths of the way": 12}}, "top": {"r²SCAN+rVV10": {"a_A": 3.054, "c_A": 5.137, "c_over_a": 1.682, "mean_u": 0.5094, "least_and_most_buckling_of_a_column_A": [-0.77, 0.78], "volume_per_cation_site_A3": 20.74, "by_element": {"Al": {"coordination": 3.9, "bond_A": 1.862, "bader_charge_e": 2.5}, "Mg": {"coordination": 3.9, "bond_A": 2.001, "bader_charge_e": 1.69}, "Si": {"coordination": 3.7, "bond_A": 1.743, "bader_charge_e": 3.14}, "N": {"coordination": 3.7, "bond_A": 1.848, "bader_charge_e": -2.47}}, "mean_stress_in_the_plane_GPa": -9.7}, "gap_eV": {"r²SCAN+rVV10": 3.07, "HSE06": 3.91}}}, "changes": {"from": "AlN with Mg on 16.7% of the cation sites and Si on 16.7% of the cation sites, as a (0001) film at 0% biaxial strain", "the barrier to uniform reversal by the layered hexagonal structure, in meV per formula unit": {"r²SCAN+rVV10": 143.5, "r²SCAN": 136.9, "PBEsol": 145.8, "LDA": 153.9, "HSE06": 142.2, "methods_agree_on_the_sign": "yes"}, "the barrier on the lowest free path found, in meV per formula unit": {"r²SCAN+rVV10": 2.1, "r²SCAN": 1.4, "PBEsol": 2.7, "LDA": 3.2, "HSE06": 1.8, "methods_agree_on_the_sign": "too close to tell"}, "the polarisation that reverses by the layered hexagonal structure, in μC/cm²": {"r²SCAN+rVV10": 9.8, "r²SCAN": 9.5, "PBEsol": 10.0, "LDA": 10.3, "methods_agree_on_the_sign": "yes"}}, "r²SCAN+rVV10_structure_at_the_top_by_the_layered_hexagonal_structure": {"cell_A": [[9.162, 0.0, 0.0], [0.0, 10.579, 0.0], [0.0, 0.0, 9.391]], "fractional_positions": {"Al": "0.0058 0.9995 0.9862; 0.1737 0.2502 0.0001; 0.9980 0.1656 0.2197; 0.9993 0.9956 0.4512; 0.1699 0.2520 0.4418; 0.0023 0.1636 0.7187; 0.1554 0.4089 0.7111; 0.9990 0.6713 0.2383; 0.1730 0.9087 0.2207; 0.0018 0.5022 0.4646; 0.9877 0.6645 0.7005; 0.1608 0.9218 0.7166; 0.3431 0.1645 0.2368; 0.4997 0.4196 0.2118; 0.4961 0.2553 0.5045; 0.3268 0.4987 0.9258; 0.4964 0.7470 0.9431; 0.5022 0.9141 0.1964; 0.5065 0.7474 0.4961; 0.5063 0.9194 0.7405; 0.8402 0.2552 0.9612; 0.6621 0.1752 0.2323; 0.6656 0.9971 0.4586; 0.8359 0.2425 0.4755; 0.6711 0.1623 0.7034; 0.8388 0.4127 0.6876; 0.6720 0.4864 0.9413; 0.8271 0.9165 0.1839; 0.6595 0.5050 0.4979; 0.8239 0.7584 0.4733; 0.6768 0.6676 0.7495; 0.8325 0.9215 0.7589", "Mg": "0.1717 0.4260 0.2254; 0.3296 0.0010 0.9650; 0.3383 0.9938 0.4720; 0.3249 0.1584 0.6987; 0.5004 0.4203 0.7220; 0.3341 0.6752 0.7225; 0.6606 0.0190 0.9788; 0.8393 0.7456 0.9681", "Si": "0.0056 0.4983 0.9731; 0.1637 0.7446 0.9323; 0.1658 0.7493 0.5045; 0.4971 0.2533 0.9283; 0.3389 0.6667 0.2136; 0.3288 0.5020 0.5109; 0.8270 0.4198 0.2535; 0.6644 0.6605 0.1867", "N": "0.0019 0.9925 0.2161; 0.1698 0.2459 0.2180; 0.0037 0.1647 0.4510; 0.1756 0.4235 0.4671; 0.9964 0.0013 0.7225; 0.1564 0.2508 0.7249; 0.0023 0.1679 0.9884; 0.1594 0.4201 0.9698; 0.9809 0.5032 0.2451; 0.1786 0.7382 0.2242; 0.0036 0.6745 0.4709; 0.1587 0.9000 0.4682; 0.9981 0.5011 0.6947; 0.1495 0.7524 0.7148; 0.0194 0.6526 0.9688; 0.1561 0.8946 0.9703; 0.3334 0.9971 0.2159; 0.5007 0.2583 0.2183; 0.3354 0.1737 0.4626; 0.4882 0.4280 0.4801; 0.3336 0.9825 0.7216; 0.5061 0.2451 0.7171; 0.3460 0.1815 0.9738; 0.4946 0.4146 0.9547; 0.3473 0.5160 0.2234; 0.5023 0.7375 0.2151; 0.3245 0.6640 0.4850; 0.5108 0.9040 0.4550; 0.3166 0.4982 0.7132; 0.5160 0.7507 0.7284; 0.3220 0.6672 0.9527; 0.5038 0.9053 0.9824; 0.6679 0.0080 0.2198; 0.8320 0.2638 0.2280; 0.6632 0.1693 0.4736; 0.8271 0.4157 0.4679; 0.6701 0.9999 0.7174; 0.8372 0.2491 0.7094; 0.6622 0.1982 0.9639; 0.8501 0.4241 0.9743; 0.6737 0.5010 0.2167; 0.8218 0.7439 0.2122; 0.6684 0.6631 0.4575; 0.8341 0.9200 0.4676; 0.6825 0.5030 0.7237; 0.8344 0.7550 0.7279; 0.6565 0.6519 0.9790; 0.8369 0.9235 0.9756"}}, "run_times": ["one route's r²SCAN+rVV10 relaxations and elastic bands in our DFT code, with starts and steps from PET-MAD (96 atoms): 587 s on 8 vCPUs (AMD EPYC 9755).", "a search for paths with PET-MAD, and its r²SCAN+rVV10 saddles in our DFT code, 2 runs (96 atoms): 2,473 to 7,684 s each on 16 vCPUs (AMD EPYC 9755, Intel Xeon 6975P-C).", "r²SCAN+rVV10 single points in our DFT code, with a search for lower electronic states and Bader charges (96 atoms): 262 s on 8 vCPUs (AMD EPYC 9755).", "the phases, bands and saddle relaxed again in r²SCAN, in our DFT code, with steps from PET-MAD (96 atoms): 701 s on 8 vCPUs (AMD EPYC 9755).", "r²SCAN single points in our DFT code, with a search for lower electronic states (96 atoms): 56 s on 8 vCPUs (AMD EPYC 9755).", "the phases, bands and saddle relaxed again in PBEsol, in our DFT code, with steps from PET-MAD (96 atoms): 488 s on 8 vCPUs (AMD EPYC 9755).", "PBEsol single points in our DFT code, with a search for lower electronic states (96 atoms): 64 s on 8 vCPUs (AMD EPYC 9755).", "the phases, bands and saddle relaxed again in LDA, in our DFT code, with steps from PET-MAD (96 atoms): 977 s on 8 vCPUs (AMD EPYC 9755).", "LDA single points in our DFT code, with a search for lower electronic states (96 atoms): 44 s on 8 vCPUs (AMD EPYC 9755).", "HSE06 single points in our DFT code, with a search for lower electronic states (96 atoms): 24 s on one H100.", "r²SCAN+rVV10 single points in our DFT code, with a search for lower electronic states and Berry phases (96 atoms): 138 s on 8 vCPUs (AMD EPYC 9755).", "r²SCAN single points in our DFT code, with a search for lower electronic states and Berry phases (96 atoms): 147 s on 8 vCPUs (AMD EPYC 9755).", "PBEsol single points in our DFT code, with a search for lower electronic states and Berry phases (96 atoms): 115 s on 8 vCPUs (AMD EPYC 9755).", "LDA single points in our DFT code, with a search for lower electronic states and Berry phases (96 atoms): 76 s on 8 vCPUs (AMD EPYC 9755)."]}